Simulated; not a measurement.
{"formula": "Cs2PtH4F10", "space_group": "P2_1/c", "property": "electric field gradients and quadrupole couplings", "method": {"name": "r²SCAN", "program": "dft", "known_error": "In our tests on 74 crystals, 83 quadrupole couplings of various elements lay typically 10% from the measured ones, and within 25% four times in five, though small ones can be far off."}, "notes": ["The gradients are for atoms at rest. Vzz is the tensor's principal value of largest size. A coupling is the size of eQVzz/h, for the isotope's tabulated quadrupole moment Q (Stone, IAEA, INDC(NDS)-0833, 2021). A site's number counts its element's sites in the structure's order.", "Spin–orbit coupling is left out, which can move the gradients at and beside Pt. In our tests it moved some heavy elements' by next to nothing, and Bi's in Bi₂Se₃ by over half.", "Our tests had no ²H.", "The remaining notes are on the crystal's structure and ground state.", "In our tests on compounds of Rh, Ir, Pd, Pt or Au with oxygen or a halogen, the gap in r²SCAN was typically 30 to 50% narrower than HSE06's, which may itself be too wide.", "With spin–orbit coupling a gap in r²SCAN is usually too narrow, so it needn't be nearer the real one than the gap without."], "values": {"sites": {"Cs": {"Vzz_1e21_V_per_m2": 2.93, "asymmetry": 0.11, "Vzz_axis": "at 29° to its shortest bond (to F)", "isotope": "133Cs", "quadrupole_coupling_size_MHz": 0.243, "highest_NQR_line_MHz": 0.052}, "Pt": {"Vzz_1e21_V_per_m2": null}, "H1": {"Vzz_1e21_V_per_m2": 3.25, "asymmetry": 0.01, "isotope": "2H", "quadrupole_coupling_size_MHz": 0.225, "highest_NQR_line_MHz": 0.169}, "H2": {"Vzz_1e21_V_per_m2": 3.24, "asymmetry": 0.01, "isotope": "2H", "quadrupole_coupling_size_MHz": 0.224, "highest_NQR_line_MHz": 0.168}, "F1": {"Vzz_1e21_V_per_m2": 21.1, "asymmetry": 0.21}, "F2": {"Vzz_1e21_V_per_m2": 20.0, "asymmetry": 0.23}, "F3": {"Vzz_1e21_V_per_m2": 22.0, "asymmetry": 0.02}, "F4": {"Vzz_1e21_V_per_m2": 20.9, "asymmetry": 0.03}, "F5": {"Vzz_1e21_V_per_m2": 20.9, "asymmetry": 0.02}}}, "structure": {"cell": {"a": 7.848, "b": 6.963, "c": 10.332, "beta": 115.4}, "sites": [["Cs", "4e", 0.3653, 0.2178, 0.8336], ["Pt", "2a", 0, 0, 0], ["H", "4e", 0.1828, 0.6007, 0.0046], ["H", "4e", 0.2263, 0.7, 0.7706], ["F", "4e", 0.0136, 0.734, 0.9471], ["F", "4e", 0.0475, 0.5809, 0.6933], ["F", "4e", 0.2707, 0.0243, 0.0645], ["F", "4e", 0.2881, 0.5142, 0.0374], ["F", "4e", 0.3431, 0.7321, 0.318]], "relaxed_in": "r²SCAN", "starting_structure": "a guess, made by putting other elements into another crystal's structure, and relaxing or resizing it with learned potentials"}, "ground_state": {"method": "r²SCAN", "program": "dft", "energy_above_hull_meV_per_atom": 0, "magnetic_order": "none"}, "notes_on_the_results": {"notes": ["In 10²¹ V/m², Vzz comes out as −7.32 (asymmetry 0.24) at Pt. That isn't given as a value, since it's what is left of large parts that cancel, on which our codes have disagreed.", "Among the atoms of Cs, Vzz lies along 2 different directions."]}, "run_times": {"this_property": ["r²SCAN single point with electric field gradients (34 atoms, 72 k-points): 9 s on 16 vCPUs (AMD EPYC)."]}}